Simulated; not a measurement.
{"formula": "ZnGeN2", "space_group": "Pna2_1", "property": "point defect", "of": {"defect": "Zn on Ge's site"}, "method": {"name": "HSE06 supercell at one k-point, with the atoms held where r²SCAN left them after a search in PBEsol, and corrected for its size", "program": "VASP 6.6.1, with our DFT code for the band gap and the permittivities, and pydefect 0.10.1 for the correction", "known_error": "This sort of defect wasn't checked systematically, but donors' levels deeper than 0.1 eV were 0.3 eV from measured ones on average, and anion vacancies' 0.5 eV."}, "notes": ["Charges from +4 to −2 were calculated, in a supercell of 64 atoms whose images lie 9.9 Å apart. There, at one k-point, VASP relaxed 21 defect structures with PBEsol, and then, with r²SCAN, the best at each charge that the defect held. A relaxation stops, often at its first step in the second functional, once it is predicted to gain under 4 meV more in the first or 8 meV in the second, and that gain is counted. One that runs out of steps may have up to 50 meV left. The size correction (after Kumagai and Oba) uses a static permittivity of 9.6 to 10.5 by axis.", "Each charge's spin was chosen in PBEsol, at a k-point that splits degenerate levels, so a higher one may be the true one. Only the nearest neighbours are listed, so longer bonds may be left out.", "The remaining notes are on the crystal's structure and ground state.", "The gap in r²SCAN is typically 20 to 30% too narrow, by our tests."], "caution": "Some of these results are doubtful; see the notes after them.", "structure": {"cell": {"a": 5.447, "b": 6.425, "c": 5.187}, "sites": [["Zn", "4a", 0.0837, 0.1245, 0], ["Ge", "4a", 0.0766, 0.6254, 0.0009], ["N", "4a", 0.0661, 0.61, 0.3596], ["N", "4a", 0.0979, 0.1403, 0.393]], "relaxed_in": "r²SCAN", "starting_structure": "a measured one from the Crystallography Open Database"}, "values": {"host_band_gap_eV": 3.25, "stable_charges": [3, 0, -1, -2], "further_charges_may_be_stable": true, "transition_levels": [{"charges": "+3/0", "above_valence_band_eV": 0.33, "below_conduction_band_eV": 2.92}, {"charges": "0/-1", "above_valence_band_eV": 0.81, "below_conduction_band_eV": 2.44}, {"charges": "-1/-2", "above_valence_band_eV": 1.38, "below_conduction_band_eV": 1.88}]}, "ground_state": {"method": "r²SCAN", "program": "our DFT code", "energy_above_hull_meV_per_atom": 0, "magnetic_order": "none"}, "notes_on_the_results": {"notes": ["VASP then ran HSE06 on eight of the defect's structures and on the perfect cell, with the atoms held. Those are the states that were stable in r²SCAN or might become so, and the hybrid hasn't tested any other charge. The valence-band top is the perfect cell's highest level, moved by r²SCAN's step from its k-point to the true top, and the gap of 3.3 eV is HSE06's by our DFT code.", "As the Fermi level rises through the gap, the defect's charge goes from +3 to 0, then −1, then −2. (+3/0) lies 0.33 eV above the valence-band top and 2.92 eV below the conduction-band bottom. It takes more than one electron at once (negative U), and there the charge +2 lies 0.04 eV higher and +1 lies 0.46 eV higher. (0/−1) lies 0.81 eV above the valence-band top and 2.44 eV below the conduction-band bottom. (−1/−2) lies 1.38 eV above the valence-band top and 1.88 eV below the conduction-band bottom.", "Counting from the valence-band top, the study from r²SCAN's energies, in the same gap, has (+3/−1) unsettled at 0.37 eV; (−1/−2) at 1.72 eV. Not all of that study's levels are settled.", "At a charge of −2, it has 4 N at 1.99 Å, where Ge had 4 N at 1.86 Å. At a charge of −1, with one unpaired electron and 34% of the atoms' spin on one N, it has 4 N at 1.95 to 2.02 Å, where Ge had 4 N at 1.86 Å. At a charge of 0, with two unpaired electrons and 53% of the atoms' spin on three N, it has 4 N at 1.93 to 1.99 Å, where Ge had 4 N at 1.86 Å. At a charge of +3, with one unpaired electron and 49% of the atoms' spin on one N, it has 3 N at 1.83 to 2.08 Å, where Ge had 4 N at 1.86 Å, and lies 0.6 Å off the site, and one N atom has moved 1.3 Å off its site.", "At a charge of +4, HSE06 leaves a force of 2.2 eV/Å, net of any in the perfect cell, on an atom of a localised state that misses being stable by 0.40 eV, so that state might gain up to some tenths of an eV by relaxing.", "HSE06 often makes so wide a gap too narrow, by a few tenths of an eV or, in the widest, by over 2 eV, so levels may lie further from one edge or both than is given, and one just inside the true gap may be missed."]}, "run_times": {"this_property": ["Our DFT code, r²SCAN single point (16 atoms, 54 k-points): 8 s on 4 vCPUs (AMD EPYC).", "Our DFT code, HSE06 single point (16 atoms, 54 k-points): 57 s on 16 vCPUs (Intel Xeon).", "Our DFT code, r²SCAN single point with band energies (16 atoms, 108 k-points, bands at 4 k-points): 30 s on 4 vCPUs (Intel Xeon).", "Our DFT code, r²SCAN DFPT Γ-point phonons, permittivity and Born charges with their ground state (16 atoms, 96 k-points, 800-point k-mesh for the field's response in a reduced basis): 14 min on 16 vCPUs (AMD EPYC).", "pydefect, finite-size charge corrections, 36 runs: 2 to 3 s each on 4 vCPUs, summing to 88 s.", "Its runs, timed or not, include those on the perfect crystal, and the semilocal search for the defect's structures."]}}